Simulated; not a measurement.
{"formula": "CsTlThTe3", "space_group": "P2_1/m", "property": "electric field gradients and quadrupole couplings", "method": {"name": "r²SCAN+rVV10", "program": "dft", "known_error": "In our tests on 74 crystals, 83 quadrupole couplings of various elements lay typically 10% from the measured ones, and within 25% four times in five, though small ones can be far off."}, "notes": ["The gradients are for atoms at rest. Vzz is the tensor's principal value of largest size. A coupling is the size of eQVzz/h, for the isotope's tabulated quadrupole moment Q (Stone, IAEA, INDC(NDS)-0833, 2021). A site's number counts its element's sites in the structure's order.", "Spin–orbit coupling is left out, which can move the gradients at and beside Tl, Th and Te. In our tests it moved some heavy elements' by next to nothing, and Bi's in Bi₂Se₃ by over half.", "We haven't compared a gradient at Tl and Th with measurement, so the known error doesn't cover it.", "The remaining notes are on the crystal's structure and ground state.", "Without spin–orbit coupling, a narrow gap in r²SCAN+rVV10 of a compound of Sb, Te, Hg or Tl can be too wide as well as too narrow."], "caution": "Some of these results are doubtful; see the notes after them.", "values": {"sites": {"Cs": {"Vzz_1e21_V_per_m2": 3.3, "asymmetry": 0.82, "Vzz_axis": "along b", "isotope": "133Cs", "quadrupole_coupling_size_MHz": 0.273, "highest_NQR_line_MHz": 0.054}, "Tl": {"Vzz_1e21_V_per_m2": 8.68, "asymmetry": 0.76}, "Th": {"Vzz_1e21_V_per_m2": -8.23, "asymmetry": 0.75, "isotope": "229Th", "quadrupole_coupling_size_MHz": 619, "highest_NQR_line_MHz": 171}, "Te1": {"Vzz_1e21_V_per_m2": 12.9, "asymmetry": 0.06}, "Te2": {"Vzz_1e21_V_per_m2": -2.19, "asymmetry": 0.16}, "Te3": {"Vzz_1e21_V_per_m2": -18.7, "asymmetry": 0.17}}}, "structure": {"cell": {"a": 10.139, "b": 4.569, "c": 10.787, "beta": 97.31}, "sites": [["Cs", "2e", 0.1745, 0.25, 0.2577], ["Tl", "2e", 0.1004, 0.25, 0.5941], ["Th", "2e", 0.651, 0.25, 0.1491], ["Te", "2e", 0.1435, 0.25, 0.8876], ["Te", "2e", 0.5648, 0.25, 0.8521], ["Te", "2e", 0.691, 0.25, 0.4316]], "relaxed_in": "r²SCAN+rVV10", "starting_structure": "a calculated one from the Alexandria database"}, "ground_state": {"method": "r²SCAN+rVV10", "program": "dft", "energy_above_hull_meV_per_atom": 30, "magnetic_order": "none"}, "notes_on_the_results": {"notes": ["Where the asymmetry is near 1, Vzz's sign and axis say little."]}, "run_times": {"this_property": ["r²SCAN+rVV10 single point with electric field gradients (12 atoms, 80 k-points): 23 s on 16 vCPUs (Intel Xeon)."]}}